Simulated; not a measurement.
{"formula": "RbPtUTe3", "space_group": "Cmcm", "property": "electric field gradients and quadrupole couplings", "method": {"name": "r²SCAN+rVV10", "program": "dft", "known_error": "These runs use the DFT code's usual PAW data, as the ground state did."}, "notes": ["The gradients are for atoms at rest. Vzz is the tensor's principal value of largest size. A coupling is the size of eQVzz/h, for the isotope's tabulated quadrupole moment Q (Stone, IAEA, INDC(NDS)-0833, 2021). A site's number counts its element's sites in the structure's order.", "Spin–orbit coupling is left out, which can move the gradients at and beside Pt, U and Te. In our tests it moved some heavy elements' by next to nothing, and Bi's in Bi₂Se₃ by over half.", "We haven't compared a gradient at Pt with measurement, so the known error doesn't cover it.", "The gradients are those of the magnetic state, whose order, uneven filling of the orbitals or slight distortion can give a site a gradient or an asymmetry that the structure's symmetry forbids. Where it makes a site's atoms differ, the largest is given. An NQR line leaves out the hyperfine field of that order, which would split it.", "The remaining notes are on the crystal's structure and ground state.", "A partly filled 5f shell has several states in r²SCAN, and a calculation can end in one that is up to 0.1 eV per atom above the lowest, with another gap and another ranking of the magnetic orders. In our tests, r²SCAN's volumes for metals with moments on uranium ran from 4% too small to 7% too large.", "DFT can miss strong correlation in the 5f bands of uranium, so the real states at the Fermi level may be quite different.", "r²SCAN+rVV10 can give a metal moments that are too large, or that the real one lacks, and can choose the wrong order."], "caution": "Some of these results are doubtful; see the notes after them.", "structure": {"cell": {"a": 4.142, "b": 16.649, "c": 11.123}, "sites": [["Rb", "4c", 0, 0.252, 0.25], ["Pt", "4c", 0, 0.5298, 0.25], ["U", "4a", 0, 0, 0], ["Te", "4c", 0, 0.9311, 0.25], ["Te", "8f", 0, 0.3699, 0.5594]], "relaxed_in": "r²SCAN+rVV10", "starting_structure": "a calculated one from the Alexandria database"}, "values": {"sites": {"Rb": {"Vzz_1e21_V_per_m2": 1.39, "asymmetry": 0.1, "isotope": "87Rb", "quadrupole_coupling_size_MHz": 4.5, "highest_NQR_line_MHz": 2.25}, "Pt": {"Vzz_1e21_V_per_m2": -15.3, "asymmetry": 0.41, "Vzz_axis": "along c"}, "U": {"Vzz_1e21_V_per_m2": null}, "Te1": {"Vzz_1e21_V_per_m2": 37.4, "asymmetry": 0.86}, "Te2": {"Vzz_1e21_V_per_m2": 25.5, "asymmetry": 0.16}}}, "ground_state": {"method": "r²SCAN+rVV10", "program": "dft", "energy_above_hull_meV_per_atom": 43, "magnetic_order": "antiferromagnetic", "kind_of_order_is_decided_in_this_method": false}, "notes_on_the_results": {"notes": ["In 10²¹ V/m², Vzz comes out as −4.36 (asymmetry 0.37) at U. That isn't given as a value, since the f shell may be partly filled, and this calculation can't be relied on for which of its orbitals are filled.", "By Löwdin's projections in the DFT code, Pt's d orbitals hold 9.08 electrons, and dxy + dx²−y² − (dxz + dyz)/2 − dz² is −0.04, with z along the axis of Vzz. These counts move charge from anions to cations, so they compare only between sites with like neighbours, and to about 0.03 electron. A positive imbalance makes Vzz more positive, but uneven p orbitals, which aren't counted, often outweigh it.", "The gradient at Pt is what is left of large parts that cancel.", "At Rb, Te1 and Te2, a coarser mesh of k-points may change the gradient by up to a quarter, or by 0.04 × 10²¹ V/m² where it is small.", "Where the asymmetry is near 1, Vzz's sign and axis say little.", "The remaining notes are on the crystal's structure and ground state.", "The ground state's moments on uranium are the spins alone, without the orbital moments that spin–orbit coupling brings. The real moments on uranium, and their order, may be quite different, and in many such metals they vanish.", "The magnetic order is undecided, since the lowest states are too close to rank with confidence."]}, "run_times": {"this_property": ["r²SCAN+rVV10 single point with electric field gradients (24 atoms, 264 k-points, spin-polarised): 9.2 min on 16 vCPUs (Intel Xeon).", "r²SCAN+rVV10 single point with electric field gradients on a coarser k-mesh as a check (24 atoms, 144 k-points, spin-polarised): 2.5 min on 16 vCPUs (Intel Xeon).", "r²SCAN+rVV10 single point (24 atoms, 144 k-points, spin-polarised): 12 min on 16 vCPUs (Intel Xeon).", "Together these used 6.3 vCPU-hours."]}}